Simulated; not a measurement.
{"series": "The ions of RuCpX, in the gas", "what_changes": "the ligand X", "about": "These values are gathered from the members' own records, and the series may have further members that aren't given here. A pair of members is compared in the methods that have both. The methods disagree on it if two put it in opposite orders, each by more than any stated margin, and it's otherwise too close to tell if one is within that margin. Signs are counted likewise. A percentage is null where the mean size is within the margin. Agreement between methods doesn't show that they're right.", "quantities": [{"quantity": "the vertical ionisation energy, in eV", "methods_and_checks": ["Single points in PySCF, in a triple-zeta basis with diffuse functions (quadruple zeta for CCSD(T)), on ωB97X-D3(BJ) structures, with a shared spin–orbit shift and, unless the value is vertical, zero-point energy. A member may never have been made. The check that follows covers only the members that are marked as within it. On 24 measured vertical ionisation energies of transition metals' compounds (d⁰ and d¹⁰ halides and oxides, metallocenes and two carbonyls), ωB97M-V is off by a mean of 0.22 eV (2.3%), which passes the limit of 5% that was set beforehand, as do its trends."], "members": [{"member": "RuCp2 (X = Cp)", "note": "It's within the check.", "ωB97M-V": 7.31, "PBE0-D3(BJ)": 7.28, "r²SCAN-D4": 7.34, "B2GP-PLYP-D3(BJ)": 7.46}, {"member": "RuCp(dmpd) (X = dmpd, 2,4-dimethylpentadienyl)", "ωB97M-V": 7.05, "PBE0-D3(BJ)": 6.99, "r²SCAN-D4": 6.99, "B2GP-PLYP-D3(BJ)": 7.23}, {"member": "RuCp(allyl) (X = allyl, allyl)", "ωB97M-V": 6.96, "PBE0-D3(BJ)": 6.91, "r²SCAN-D4": 6.9, "B2GP-PLYP-D3(BJ)": 7.07}, {"member": "RuCpH (X = H)", "ωB97M-V": 7.38, "PBE0-D3(BJ)": 7.3, "r²SCAN-D4": 7.27, "B2GP-PLYP-D3(BJ)": 7.44, "CCSD(T)": 7.49}, {"member": "RuCpMe (X = Me)", "ωB97M-V": 7.18, "PBE0-D3(BJ)": 7.09, "r²SCAN-D4": 7.03, "B2GP-PLYP-D3(BJ)": 7.23, "CCSD(T)": 7.3}, {"member": "RuCpEt (X = Et)", "note": "RuCpEt has 1 further Ru–C contact at a bonding distance (2.30 Å) and 1 further Ru–H contact at a bonding distance (1.82 Å).", "ωB97M-V": 6.81, "PBE0-D3(BJ)": 6.72, "r²SCAN-D4": 6.67, "B2GP-PLYP-D3(BJ)": 6.87, "CCSD(T)": 6.89}, {"member": "RuCpCl (X = Cl)", "ωB97M-V": 7.95, "PBE0-D3(BJ)": 7.78, "r²SCAN-D4": 7.71, "B2GP-PLYP-D3(BJ)": 7.87, "CCSD(T)": 8.03}], "agreement": {"margin": 0.05, "all methods": {"on_each_member's_sign": {"agree": 7, "disagree": 0}, "on_each_pair's_order": {"agree": 19, "disagree": 1, "too_close_to_tell": 1}}, "PBE0-D3(BJ) against ωB97M-V": {"on_each_member's_sign": {"agree": 7, "disagree": 0}, "on_each_pair's_order": {"agree": 20, "disagree": 0, "too_close_to_tell": 1}, "mean_difference": -0.0814, "mean_absolute_difference_as_percent_of_the_mean_size": 1.1, "mean_absolute_difference_in_changes_between_members_as_percent_of_their_mean_size": 11.7}, "r²SCAN-D4 against ωB97M-V": {"on_each_member's_sign": {"agree": 7, "disagree": 0}, "on_each_pair's_order": {"agree": 19, "disagree": 1, "too_close_to_tell": 1}, "mean_difference": -0.104, "mean_absolute_difference_as_percent_of_the_mean_size": 1.6, "mean_absolute_difference_in_changes_between_members_as_percent_of_their_mean_size": 23.7}, "B2GP-PLYP-D3(BJ) against ωB97M-V": {"on_each_member's_sign": {"agree": 7, "disagree": 0}, "on_each_pair's_order": {"agree": 19, "disagree": 0, "too_close_to_tell": 2}, "mean_difference": 0.0757, "mean_absolute_difference_as_percent_of_the_mean_size": 1.4, "mean_absolute_difference_in_changes_between_members_as_percent_of_their_mean_size": 22.8}, "CCSD(T) against ωB97M-V": {"on_each_member's_sign": {"agree": 4, "disagree": 0}, "on_each_pair's_order": {"agree": 6, "disagree": 0}, "mean_difference": 0.0975, "mean_absolute_difference_as_percent_of_the_mean_size": 1.3, "mean_absolute_difference_in_changes_between_members_as_percent_of_their_mean_size": 4.1}}}, {"quantity": "the adiabatic ionisation energy, in eV", "methods_and_checks": ["Single points in PySCF, in a triple-zeta basis with diffuse functions (quadruple zeta for CCSD(T)), on ωB97X-D3(BJ) structures, with a shared spin–orbit shift and, unless the value is vertical, zero-point energy. A member may never have been made. Each ion has the lowest form that any start reached. Other isomers weren't searched for, and may lie lower. The check that follows covers only the members that are marked as within it. On 23 measured adiabatic ionisation energies of transition metals' compounds (small oxides, carbonyls, Cp compounds and three monofluorides), ωB97M-V is off by a mean of 0.22 eV (2.9%), which passes the limit of 5% that was set beforehand, as do its trends."], "members": [{"member": "RuCp2 (X = Cp)", "ωB97M-V": 7.14, "PBE0-D3(BJ)": 7.13, "r²SCAN-D4": 7.13, "B2GP-PLYP-D3(BJ)": 7.29}, {"member": "RuCp(dmpd) (X = dmpd, 2,4-dimethylpentadienyl)", "ωB97M-V": 6.62, "PBE0-D3(BJ)": 6.58, "r²SCAN-D4": 6.55, "B2GP-PLYP-D3(BJ)": 6.77}, {"member": "RuCp(allyl) (X = allyl, allyl)", "ωB97M-V": 6.71, "PBE0-D3(BJ)": 6.63, "r²SCAN-D4": 6.59, "B2GP-PLYP-D3(BJ)": 6.7}, {"member": "RuCpH (X = H)", "ωB97M-V": 7.11, "PBE0-D3(BJ)": 7.04, "r²SCAN-D4": 7.0, "B2GP-PLYP-D3(BJ)": 7.15, "CCSD(T)": 7.21}, {"member": "RuCpMe (X = Me)", "ωB97M-V": 6.9, "PBE0-D3(BJ)": 6.83, "r²SCAN-D4": 6.75, "B2GP-PLYP-D3(BJ)": 6.94, "CCSD(T)": 7.01}, {"member": "RuCpEt (X = Et)", "note": "RuCpEt has 1 further Ru–C contact at a bonding distance (2.30 Å) and 1 further Ru–H contact at a bonding distance (1.82 Å).", "ωB97M-V": 6.51, "PBE0-D3(BJ)": 6.44, "r²SCAN-D4": 6.4, "B2GP-PLYP-D3(BJ)": 6.55, "CCSD(T)": 6.61}, {"member": "RuCpCl (X = Cl)", "ωB97M-V": 7.79, "PBE0-D3(BJ)": 7.63, "r²SCAN-D4": 7.56, "B2GP-PLYP-D3(BJ)": 7.67, "CCSD(T)": 7.86}], "agreement": {"margin": 0.05, "all methods": {"on_each_member's_sign": {"agree": 7, "disagree": 0}, "on_each_pair's_order": {"agree": 19, "disagree": 1, "too_close_to_tell": 1}}, "PBE0-D3(BJ) against ωB97M-V": {"on_each_member's_sign": {"agree": 7, "disagree": 0}, "on_each_pair's_order": {"agree": 19, "disagree": 0, "too_close_to_tell": 2}, "mean_difference": -0.0714, "mean_absolute_difference_as_percent_of_the_mean_size": 1.0, "mean_absolute_difference_in_changes_between_members_as_percent_of_their_mean_size": 10.0}, "r²SCAN-D4 against ωB97M-V": {"on_each_member's_sign": {"agree": 7, "disagree": 0}, "on_each_pair's_order": {"agree": 19, "disagree": 0, "too_close_to_tell": 2}, "mean_difference": -0.114, "mean_absolute_difference_as_percent_of_the_mean_size": 1.6, "mean_absolute_difference_in_changes_between_members_as_percent_of_their_mean_size": 15.7}, "B2GP-PLYP-D3(BJ) against ωB97M-V": {"on_each_member's_sign": {"agree": 7, "disagree": 0}, "on_each_pair's_order": {"agree": 19, "disagree": 1, "too_close_to_tell": 1}, "mean_difference": 0.0414, "mean_absolute_difference_as_percent_of_the_mean_size": 1.1, "mean_absolute_difference_in_changes_between_members_as_percent_of_their_mean_size": 21.4}, "CCSD(T) against ωB97M-V": {"on_each_member's_sign": {"agree": 4, "disagree": 0}, "on_each_pair's_order": {"agree": 6, "disagree": 0}, "mean_difference": 0.095, "mean_absolute_difference_as_percent_of_the_mean_size": 1.3, "mean_absolute_difference_in_changes_between_members_as_percent_of_their_mean_size": 3.0}}}, {"quantity": "the adiabatic electron affinity, in eV", "methods_and_checks": ["Single points in PySCF, in a triple-zeta basis with diffuse functions (quadruple zeta for CCSD(T)), on ωB97X-D3(BJ) structures, with a shared spin–orbit shift and, unless the value is vertical, zero-point energy. A member may never have been made. Each ion has the lowest form that any start reached. Other isomers weren't searched for, and may lie lower. The check that follows covers only the members that are marked as within it. On 36 measured adiabatic electron affinities of transition metals' compounds (mostly oxides and carbonyls, with only two halides), ωB97M-V is off by a mean of 0.20 eV (9.8%), which passes the limit of 12% that was set beforehand, as do its trends."], "members": [{"member": "RuCp2 (X = Cp)", "note": "No form of RuCp2⁻ was found that holds its electron and lies less than 1 eV above RuCp2, in ωB97X-D3(BJ) and without zero-point energy."}, {"member": "RuCp(dmpd) (X = dmpd, 2,4-dimethylpentadienyl)", "note": "RuCp(dmpd)⁻ has 1 stretched or broken Ru–C bond (3.93 Å). So this value isn't comparable with an intact ion's. In ωB97M-V the anion lies above the neutral and a free electron, so it's at best metastable.", "ωB97M-V": -0.5, "PBE0-D3(BJ)": -0.49, "r²SCAN-D4": -0.37, "B2GP-PLYP-D3(BJ)": -0.63}, {"member": "RuCp(allyl) (X = allyl, allyl)", "ωB97M-V": 0.64, "PBE0-D3(BJ)": 0.65, "r²SCAN-D4": 0.73, "B2GP-PLYP-D3(BJ)": 0.68}, {"member": "RuCpH (X = H)", "note": "The quartet of RuCpH⁻ lies too close to its doublet to be sure of its spin. In the reference determinant of B2GP-PLYP-D3(BJ), RuCpH⁻ is a mixture of spins (⟨S²⟩ is 1.02, against 0.75 for a pure doublet), which makes B2GP-PLYP-D3(BJ) less sure. Its own record has more doubts."}, {"member": "RuCpMe (X = Me)", "note": "The quartet of RuCpMe⁻ lies too close to its doublet to be sure of its spin. In the reference determinant of B2GP-PLYP-D3(BJ), RuCpMe⁻ is a mixture of spins (⟨S²⟩ is 0.97, against 0.75 for a pure doublet), which makes B2GP-PLYP-D3(BJ) less sure. Its own record has more doubts."}, {"member": "RuCpEt (X = Et)", "note": "RuCpEt has 1 further Ru–C contact at a bonding distance (2.30 Å) and 1 further Ru–H contact at a bonding distance (1.82 Å).", "ωB97M-V": 0.42, "PBE0-D3(BJ)": 0.41, "r²SCAN-D4": 0.5, "B2GP-PLYP-D3(BJ)": 0.46, "CCSD(T)": 0.49}, {"member": "RuCpCl (X = Cl)", "note": "The quartet of RuCpCl⁻ lies too close to its doublet to be sure of its spin.", "ωB97M-V": 0.87, "PBE0-D3(BJ)": 0.79, "r²SCAN-D4": 0.81, "B2GP-PLYP-D3(BJ)": 0.74, "CCSD(T)": 0.8}]}, {"quantity": "the peak of the total cross section for ionisation by electrons, in Å²", "methods_and_checks": ["The binary-encounter-Bethe (BEB) model, on PySCF's Hartree–Fock orbitals with its threshold moved to DFT's ionisation energy, or on G₀W₀'s levels from ωB97X-D3(BJ). Both have core potentials beyond Ne. On 1 measured peak cross section of a transition metal's compound, BEB on Hartree–Fock's levels is off by 0.30 Å² (2.0%), but that is too few to judge."], "members": [{"member": "RuCp2 (X = Cp)", "BEB on Hartree–Fock's levels": 28.2, "BEB on G₀W₀'s levels": 32.2}, {"member": "RuCp(dmpd) (X = dmpd, 2,4-dimethylpentadienyl)", "BEB on Hartree–Fock's levels": 33.7, "BEB on G₀W₀'s levels": 39.4}, {"member": "RuCp(allyl) (X = allyl, allyl)", "BEB on Hartree–Fock's levels": 24.2, "BEB on G₀W₀'s levels": 28.6}, {"member": "RuCpH (X = H)", "BEB on Hartree–Fock's levels": 17.0, "BEB on G₀W₀'s levels": 20.0}, {"member": "RuCpMe (X = Me)", "BEB on Hartree–Fock's levels": 20.0, "BEB on G₀W₀'s levels": 23.6}, {"member": "RuCpEt (X = Et)", "note": "RuCpEt has 1 further Ru–C contact at a bonding distance (2.30 Å) and 1 further Ru–H contact at a bonding distance (1.82 Å).", "BEB on Hartree–Fock's levels": 22.8, "BEB on G₀W₀'s levels": 26.9}, {"member": "RuCpCl (X = Cl)", "BEB on Hartree–Fock's levels": 18.8, "BEB on G₀W₀'s levels": 22.0}], "agreement": {"BEB on G₀W₀'s levels against BEB on Hartree–Fock's levels": {"on_each_member's_sign": {"agree": 7, "disagree": 0}, "on_each_pair's_order": {"agree": 21, "disagree": 0}, "mean_difference": 4.0, "mean_absolute_difference_as_percent_of_the_mean_size": 17.0, "mean_absolute_difference_in_changes_between_members_as_percent_of_their_mean_size": 15.0}}}, {"quantity": "the mean static electronic polarisability, in Å³", "methods_and_checks": ["ωB97M-V without its VV10 term, in PySCF, with all electrons in x2c-TZVPPall and diffuse functions. The polarisability is the electronic part alone, from the dipole in small static fields. The check that follows covers only the members that are marked as within it. On 16 measured polarisabilities (of hydrides, halides, three metallocenes and OsO4), ωB97M-V is off by a mean of 0.31 Å³ (3.6%), which passes the limit of 6% that was set beforehand, as do its trends."], "members": [{"member": "RuCp2 (X = Cp)", "note": "It's within the check.", "ωB97M-V": 19.5}, {"member": "RuCp(dmpd) (X = dmpd, 2,4-dimethylpentadienyl)", "ωB97M-V": 24.3}, {"member": "RuCp(allyl) (X = allyl, allyl)", "ωB97M-V": 18.0}, {"member": "RuCpH (X = H)", "ωB97M-V": 12.9}, {"member": "RuCpMe (X = Me)", "ωB97M-V": 15.0}, {"member": "RuCpEt (X = Et)", "note": "RuCpEt has 1 further Ru–C contact at a bonding distance (2.30 Å) and 1 further Ru–H contact at a bonding distance (1.82 Å).", "ωB97M-V": 16.7}, {"member": "RuCpCl (X = Cl)", "ωB97M-V": 14.5}]}]}